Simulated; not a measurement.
{"formula": "LaPd6Al12", "space_group": "R-3m", "property": "electric field gradients and quadrupole couplings", "method": {"name": "r²SCAN", "program": "our DFT code", "known_error": "In our tests on 74 crystals, 83 quadrupole couplings of various elements lay typically 10% from the measured ones, and within 25% four times in five, though small ones can be far off."}, "notes": ["The gradients are for atoms at rest. Vzz is the tensor's principal value of largest size. A coupling is the size of eQVzz/h, for the isotope's tabulated quadrupole moment Q (Stone, IAEA, INDC(NDS)-0833, 2021). A site's number counts its element's sites in the structure's order.", "The gradient at Pd is what is left of large parts that cancel. In our repeats of gradients over 0.3 × 10²¹ V/m² that passed our other checks, our DFT code's and VASP's sizes differed by over a quarter at 3 of 36 sites of Pd and 12 of 55 of Pt."], "caution": "Some of these results are doubtful; see the notes after them.", "structure": {"cell": {"a": 11.318, "c": 8.746}, "sites": [["La", "3a", 0, 0, 0], ["Pd", "18h", 0.143, 0.857, 0.5786], ["Al", "18g", 0.3846, 0, 0.5], ["Al", "18h", 0.0849, 0.9151, 0.3211]], "relaxed_in": "r²SCAN", "starting_structure": "a calculated one from the Alexandria database"}, "values": {"sites": {"La": {"Vzz_1e21_V_per_m2": -3.93, "asymmetry": 0.0, "isotope": "139La", "quadrupole_coupling_size_MHz": 19.6, "highest_NQR_line_MHz": 4.19}, "Pd": {"Vzz_1e21_V_per_m2": -1.87, "asymmetry": 0.86, "isotope": "105Pd", "quadrupole_coupling_size_MHz": 29.9, "highest_NQR_line_MHz": 8.1}, "Al1": {"Vzz_1e21_V_per_m2": -1.83, "asymmetry": 0.56, "Vzz_axis": "at right angles to c (towards a neighbouring Al)", "isotope": "27Al", "quadrupole_coupling_size_MHz": 6.48, "highest_NQR_line_MHz": 1.84}, "Al2": {"Vzz_1e21_V_per_m2": 1.6, "asymmetry": 0.05, "Vzz_axis": "at 71° to its shortest bond (to Pd)", "isotope": "27Al", "quadrupole_coupling_size_MHz": 5.67, "highest_NQR_line_MHz": 1.7}}}, "ground_state": {"method": "r²SCAN", "program": "our DFT code", "energy_above_hull_meV_per_atom": 99, "magnetic_order": "none"}, "notes_on_the_results": {"notes": ["By Löwdin's projections, Al1's p orbital along the axis of Vzz holds 0.79 electrons, and the two across it 0.71 each on average; Al2's p orbital along the axis of Vzz holds 0.65 electrons, and the two across it 0.76 each on average. These counts move charge from anions to cations, so they compare only between sites with like neighbours, and to about 0.03 electron. In our tests an imbalance of under 0.2 electron followed the gradient poorly.", "At La and Pd, a coarser mesh of k-points may change the gradient by up to a quarter, or by 0.04 × 10²¹ V/m² where it is small.", "Where the asymmetry is near 1, Vzz's sign and axis say little."]}, "run_times": {"this_property": ["Our DFT code, r²SCAN single point with electric field gradients, 2 runs (19 atoms): 13 s (7×7×7 k-mesh) and 15 s (9×9×9 k-mesh) on 16 vCPUs (AMD EPYC).", "Our DFT code, r²SCAN single point (19 atoms, 7×7×7 k-mesh): 8 s on 16 vCPUs (AMD EPYC).", "Together these used 9.6 vCPU-minutes."]}}